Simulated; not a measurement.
{"formula": "Li3Y3VS8", "space_group": "R-3m", "property": "refractive index and optical absorption", "method": {"name": "r²SCAN by independent particles, moved to HSE06's gap, without excitons, local fields, phonons or spin–orbit coupling", "program": "dft", "known_error": "We have no test on magnets, and in our tests on 54 other crystals with direct gaps over 1.2 eV, it missed the refractive index measured below the gap by 3% on average."}, "notes": ["HSE06 can open a false gap in a magnetic chalcogenide, pnictide or intermetallic compound of V, Cr, Fe, Co or Ni that is really a metal, or make a real gap far too wide: in one of our tests three times the measured one.", "The onsets share the error of HSE06's gap. In our tests on 44 magnetic insulators of 3d metals, HSE06 missed the measured gap, mostly an edge of absorption, by 0.7 eV on average, and was usually too wide.", "The remaining notes are on the crystal's structure and ground state.", "r²SCAN can choose the wrong magnetic order, or give one to a crystal that really has none."], "caution": "Some of these results are doubtful; see the notes after them.", "values": {"refractive_index_at_long_wavelengths": 2.49, "electronic_permittivity": 6.21, "refractive_index_at_589_nm": 2.71, "refractive_index_at_589_nm_by_polarisation": {"across c": 2.79, "along c": 2.55}, "birefringence_at_long_wavelengths": 0.225, "birefringence_at_589_nm": 0.253, "abbe_number": null, "onset_of_direct_absorption_at_1_per_μm_eV": 1.69, "onset_above_band_gap_eV": 0.05, "onset_of_direct_absorption_at_10_per_μm_eV": 2.36, "direct_absorption_at_589_nm_per_μm": 8.5, "efficiency_of_an_ideal_solar_cell_0.5_μm_thick_by_direct_absorption_percent": 28.1}, "structure": {"cell": {"a": 7.653, "c": 18.374}, "sites": [["Li", "9d", 0.5, 0, 0.5], ["Y", "9e", 0.5, 0, 0], ["V", "3a", 0, 0, 0], ["S", "6c", 0, 0, 0.2488], ["S", "18h", 0.1503, 0.8497, 0.0776]], "relaxed_in": "r²SCAN", "starting_structure": "a calculated one from the Alexandria database"}, "ground_state": {"method": "r²SCAN", "program": "dft", "energy_above_hull_meV_per_atom": 59, "magnetic_order": "antiferromagnetic", "kind_of_order_is_decided_in_this_method": false}, "notes_on_the_results": {"notes": ["Every transition is moved up by 1.00 eV, which makes the least direct gap 1.65 eV, as in HSE06. That is also its band gap, to within 0.02 eV.", "The transition across r²SCAN's least direct gap is forbidden or nearly so: its Kane energy 2|p|²/m is under 0.01 eV. The first transition at that point whose mean Kane energy is 1 eV or more lies 2.55 eV higher.", "Some polarisation reaches 1 per μm at 1.67 eV, and at 1.80 eV all of them do, a spread of 0.13 eV. By axis, it is first reached at 1.68 eV across c and 1.79 eV along c.", "Up to 9 eV, the mean ε₂, smoothed by 0.1 eV, has peaks of 5.8 at 4.9 eV and 7.8 at 7.3 eV.", "Light of 589 nm lies above the direct gap, so the index there is the real part of a complex one, which we haven't tested and which can change fast with the wavelength. The mean index doesn't rise from 656 nm to 486, where it is 2.87 and 2.55, so it has no Abbe number.", "Sunlight (AM1.5G) offers 24.4 mA/cm² above the band gap of 1.64 eV, of which a film 500 nm thick on a mirror, with no reflection at its front, absorbs 22.8. With only the radiative loss of a perfect absorber with that gap, a film's efficiency would be 28.1%. That is as uncertain as the absorption near the edge.", "The shift exceeds the gap that it corrects, so the strength of the absorption near the edge is uncertain. Where that absorption is strong, the index is uncertain too, even at long wavelengths. In a magnet one shift for all transitions is crude, and those within an ion's own shell, which colour many such crystals, are missing. Its magnetic order, with its orbitals, has less symmetry than the given structure, and so adds to any difference between polarisations. Domains, or warmth, would average that part out.", "The order of its spins splits polarisations that the given structure makes alike, so the spread of the onsets is unsure, and the birefringence may owe something to that order.", "The remaining notes are on the crystal's structure and ground state.", "The magnetic order is undecided, since the states that were compared may fill their orbitals differently.", "In its magnetic order, a distortion shifts atoms by up to 0.02 Å, which is averaged out in the structure that is given.", "Without a U, the gap in r²SCAN of a compound with moments on an open d shell can be several times too narrow."]}, "run_times": {"this_property": ["HSE06 single point with band energies (60 atoms, 4 k-points, bands at 6 k-points, spin-polarised): 6.6 min on 32 vCPUs (Intel Xeon).", "r²SCAN single point with independent-particle optics (60 atoms, 64 k-points, 521 bands, k·p interpolation between the k-points, spin-polarised): 9.2 min on 16 vCPUs (AMD EPYC).", "r²SCAN single point with independent-particle optics (60 atoms, 64 k-points, 1 k-point for the optics, 163 empty bands, spin-polarised): 5.8 min on 16 vCPUs (AMD EPYC).", "Together these used 7.5 vCPU-hours."]}}